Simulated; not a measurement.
{"formula": "SrPt2Ge2", "space_group": "I4/mmm", "property": "optical response and colour of a metal", "method": {"name": "r²SCAN", "program": "dft", "known_error": "In our tests on 21 metals, its reflectance near 633 nm missed the measured one by 4 percentage points in the median, but by 19 to 28 in copper, TiN and AuAl₂, and in an earlier test by 38 in VN."}, "notes": ["The spectrum is that of independent particles, without local fields or spin–orbit coupling. The free electrons' damping isn't calculated, but taken as 0.1 eV. The transitions between bands are smeared by 0.1 eV, and their lifetimes, which would smooth peaks and dips, are left out.", "A reflectance is a flat surface's at normal incidence, and the colour is that of its mirror reflection in daylight. They and ε are means over polarisations. The film is free-standing and has that mean ε, and the sunlight is AM1.5G. The sphere is far smaller than the wavelength, and a value for a range is a mean over photon energy.", "The lowest plasmon is taken as the first energy at which ε₁ rises through zero with an ε₂ under 2, or under 5 if that zero is sharp. The strongest peak of energy loss can lie far higher. Over 8 eV ε₁ often grazes zero, so the plasmon can be many eV wide, and another zero could have counted. Its energy hasn't been tested against measurement."], "values": {"unscreened_plasma_energy_of_free_electrons_eV": 4.93, "least_unscreened_plasma_energy_over_polarisations_eV": 3.19, "polarisation_of_plasmon_and_onset": "across c", "lowest_plasmon_eV": 14.49, "interband_onset_eV": null, "reflectance_percent": {"450 nm": 37, "550 nm": 53, "633 nm": 65, "650 nm": 67}, "permittivity_at_633_nm": {"ε1": -8.5, "ε2": 9.4}, "interband_ε2": {"0.5 eV": 59, "0.75 eV": 37, "1 eV": 25, "1.25 eV": 23, "1.5 eV": 19, "2 eV": 8.7, "3 eV": 7.9, "5 eV": 6.2}, "plasmonic_quality_−ε1/ε2_at_633_nm": 0.9, "colour_CIELAB": {"L*": 78, "a*": 5, "b*": 17, "C*": 18}, "sunlight_absorbed_by_an_opaque_piece_percent": 37, "daylight_through_a_10_nm_film_percent": 46, "width_of_hyperbolic_range_eV": 0.0, "absorption_of_a_small_sphere_in_water_um2_per_um3": {"400 to 700 nm": 29, "700 to 1350 nm": 5.5}, "mean_interband_ε2_from_800_to_2500_nm": 30}, "structure": {"cell": {"a": 4.403, "c": 30.758}, "sites": [["Sr", "2a", 0, 0, 0], ["Sr", "4e", 0, 0, 0.3319], ["Pt", "4e", 0, 0, 0.2097], ["Pt", "8g", 0, 0.5, 0.0844], ["Ge", "4d", 0, 0.5, 0.25], ["Ge", "4e", 0, 0, 0.1268], ["Ge", "4e", 0, 0, 0.4548]], "relaxed_in": "r²SCAN", "starting_structure": "a calculated one from the Materials Cloud three-dimensional crystals database, as copied in the data set Massive Atomic Diversity"}, "ground_state": {"method": "r²SCAN", "program": "dft", "energy_above_hull_meV_per_atom": 33, "magnetic_order": "none"}, "notes_on_the_results": {"notes": ["The free electrons' plasma energy is 4.93 eV (5.6 across c and 3.2 along c). The plasmon is given for light polarised across c, where the crystal conducts best. That polarisation's ε₁ first rises through zero at 2.59 eV, but with an ε₂ of 7.6 that is too damped to count as a plasmon. The lowest zero that is sharp, or has little loss, is the plasmon at 14.49 eV.", "For light polarised across c, the ε₂ of the transitions between bands is already over 1 at 0.3 eV, the lowest energy that is looked at, so no onset is given. A clear window, in which it stays under 1 just above the plasmon, is looked for only where the plasmon lies under 5 eV.", "At 633 nm, depending on the polarisation, it reflects 63% across c and 68% along c, a contrast of 5 points.", "Between 0.5 and 5 eV, a small sphere of it in water absorbs with its most prominent peak at 2.46 eV, where its cross-section for each volume is 38 μm² per μm³ and ε is −2.9 + 5.1i for the polarisation that absorbs most. By 5 eV that cross-section has risen further, to 49. The sphere's plasmon needs ε₁ near −3.5 and a small ε₂.", "From 3.06 eV to 3.89 eV, ε₁ is negative for one polarisation and positive for another, and that is the widest of several such stretches. But to count as hyperbolic it has to be larger in size than ε₂ in both, and no such range is 0.05 eV wide. Within that stretch it comes nearest at 3.64 eV, where ε is −1.1 + 7.4i across c and 2.9 + 5.4i along c.", "The remaining notes are on the crystal's structure and ground state.", "The crystal lies 33 meV per atom above another structure of this formula, one built by analogy with a form of CaPt₂Ge₂, in space group P2_1/c."]}, "run_times": {"this_property": ["r²SCAN single point with independent-particle optics (15 atoms, 200 k-points, 131 empty bands): 77 min on 4 vCPUs (AMD EPYC)."]}}